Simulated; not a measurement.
{"formula": "BaCa2Bi2", "space_group": "P-3m1", "property": "Seebeck coefficient against doping and temperature", "of": {"carriers": "electrons"}, "method": {"name": "Boltzmann equation at a constant relaxation time, on r²SCAN's bands with spin–orbit coupling and without rVV10", "program": "The DFT code and BoltzTraP2 26.3.1", "known_error": "In our only tests with gaps over 1 eV in r²SCAN, on three oxides and TiCoSb, whose gaps reach 2.2 eV, it fell short of all 14 measured coefficients, typically by a third. Our checks add no k-points between the lines that a note describes, so a value can occasionally be off by several times what they show, above all where many bands cross near an edge, as in a supercell."}, "notes": ["Each mass is that of one parabolic band with as many electrons and the same conductivity or Seebeck coefficient. Those are of the electrons alone, and count the undoped crystal's own among them.", "The values without an axis are for grains of all orientations side by side.", "While one sign of carrier conducts, the coefficient depends on how the relaxation time changes with energy, and not on its length. The second set of values has scattering in proportion to the density of states, which in doped crystals missed measurements by more, nearly always falling short, and sometimes had the wrong sign.", "The highest power factor is sought among the dopings of 10¹⁷ to 10²¹ per cm³ that give the coefficient the carriers' own sign, and leave the Fermi level within 0.5 eV of the gap.", "Doping only moves the Fermi level in the static crystal's bands, which is crude at 10²¹ per cm³. Phonon drag and polarons are left out, and whether the crystal can be so doped or so heated isn't calculated.", "The remaining notes are on the crystal's structure and ground state.", "Without spin–orbit coupling, the gap in r²SCAN+rVV10 of a compound of Pb, Bi or Po can be far wider than the real one, as it is in PbTe and Bi₂Te₃.", "With spin–orbit coupling a gap in r²SCAN+rVV10 is usually too narrow, so it needn't be nearer the real one than the gap without."], "caution": "Some of these results are doubtful; see the notes after them.", "structure": {"cell": {"a": 5.243, "c": 8.428}, "sites": [["Ba", "1a", 0, 0, 0], ["Ca", "2d", "1/3", "2/3", 0.3631], ["Bi", "2d", "1/3", "2/3", 0.7525]], "relaxed_in": "r²SCAN+rVV10", "starting_structure": "a calculated one from the Open Quantum Materials Database"}, "values": {"net_doping_per_cm3": [1e+18, 1e+19, 1e+20, 1e+21], "seebeck_coefficient_microvolt_per_K": {"300 K": [-537, -341, -160, -43], "600 K": [-630, -433, -240, -79], "900 K": [-637, -481, -286, -105]}, "seebeck_coefficient_with_scattering_by_density_of_states_microvolt_per_K": {"300 K": [-486, -290, -118, -24], "600 K": [-580, -383, -194, -45], "900 K": [-593, -432, -238, -64]}, "seebeck_coefficient_by_axis_microvolt_per_K": {"a": {"300 K": [-536, -340, -159, -42], "600 K": [-630, -432, -240, -78], "900 K": [-643, -480, -285, -105]}, "c": {"300 K": [-542, -346, -164, -44], "600 K": [-634, -437, -244, -80], "900 K": [-610, -483, -288, -104]}}, "conductivity_over_relaxation_time_1e18_per_ohm_m_s": {"300 K": [0.05, 0.49, 4.8, 43], "600 K": [0.047, 0.47, 4.6, 42], "900 K": [0.048, 0.44, 4.3, 38]}, "conductivity_over_relaxation_time_by_axis_1e18_per_ohm_m_s": {"a": {"300 K": [0.061, 0.6, 5.8, 52], "600 K": [0.057, 0.56, 5.6, 50], "900 K": [0.058, 0.53, 5.2, 46]}, "c": {"300 K": [0.027, 0.27, 2.7, 26], "600 K": [0.027, 0.27, 2.7, 25], "900 K": [0.029, 0.26, 2.5, 23]}}, "undoped_seebeck_coefficient_microvolt_per_K": {"600 K": -442, "900 K": -385}, "undoped_seebeck_coefficient_with_scattering_by_density_of_states_microvolt_per_K": {"600 K": -293, "900 K": -391}, "undoped_seebeck_coefficient_by_axis_microvolt_per_K": {"a": {"600 K": -611, "900 K": -447}, "c": {"600 K": 4, "900 K": -185}}, "undoped_conductivity_over_relaxation_time_1e18_per_ohm_m_s": {"600 K": 0.00027, "900 K": 0.017}, "undoped_conductivity_over_relaxation_time_by_axis_1e18_per_ohm_m_s": {"a": {"600 K": 0.00029, "900 K": 0.019}, "c": {"600 K": 0.00022, "900 K": 0.012}}, "undoped_carriers_of_each_sign_per_cm3": {"600 K": 4000000000000000.0, "900 K": 2.8e+17}, "fermi_level_above_the_conduction_band_bottom_eV": {"300 K": [-0.1, -0.04, 0.04, 0.24], "600 K": [-0.25, -0.13, 0.0, 0.23], "900 K": [-0.42, -0.25, -0.06, 0.2]}, "conductivity_mass_in_electron_masses": {"300 K": [0.57, 0.57, 0.59, 0.65], "600 K": [0.6, 0.6, 0.61, 0.68], "900 K": [0.64, 0.64, 0.65, 0.74]}, "seebeck_mass_in_electron_masses": {"300 K": [1.4, 1.4, 1.4, 1.4], "600 K": [1.4, 1.4, 1.5, 1.4], "900 K": [1.4, 1.4, 1.4, 1.3]}, "highest_power_factor_over_relaxation_time_1e10_W_per_m_K2_s": {"300 K": 13, "600 K": 33, "900 K": 50}, "doping_at_that_power_factor_per_cm3": {"300 K": 2e+20, "600 K": 4e+20, "900 K": 5e+20}, "seebeck_coefficient_at_that_power_factor_microvolt_per_K": {"300 K": -125, "600 K": -145, "900 K": -162}, "gap_of_these_bands_eV": 1.06}, "ground_state": {"method": "r²SCAN+rVV10", "program": "dft", "energy_above_hull_meV_per_atom": 0, "magnetic_order": "none"}, "notes_on_the_results": {"notes": ["The undoped crystal's own electrons and holes change the coefficient by 10 μV/K or more up to 10¹⁸ per cm³ at 900 K, and the second set's often at heavier doping and lower temperature too. Those values hang on the gap, and on giving electrons and holes the same relaxation time. r²SCAN usually makes a gap too narrow. HSE06 gives these bands a gap of 1.18 eV.", "The bands have a gap of 1.06 eV, against a gap of 1.44 eV without spin–orbit coupling.", "Within 0.3 eV of their bottom, the conduction bands have minima at M (3 valleys). Valleys with a barrier of under 15 meV between them count as one. Where two bands cross, the interpolation can make the crossing look like a valley.", "The sums count the calculated bands' states within 1.2 eV of the band edges, with BoltzTraP2's limit on the Fermi function's argument (fd._FD_XMAX) set to 60. For the second set, our script finds the mean squared velocity at each energy in bins of 0.005 meV, on up to eight randomly shifted k-meshes.", "BoltzTraP2 interpolated the bands from 252 k-points that symmetry leaves distinct, and misses further points near the edges by about 3 meV. The crystal's lattice planes lie up to 8.4 Å apart, so each k-point near a band edge was put on a line of 20 across the zone, at right angles to those planes. As a check, the sums were repeated with lines of half as many, and with a Fourier series that is smoother from one line to the next, each time with other random shifts. That changes the given tables of Seebeck coefficients and conductivities by 2% or less, with a coefficient's size taken as at least 86 μV/K and at most 500.", "The undoped values hang on the gap, and the coefficient above all on the assumption that electrons and holes have the same relaxation time. At 600 K they hold only for a perfect crystal, since a real one's defects can outnumber so few carriers. At 300 K so few carriers cross the gap that they aren't given."]}, "run_times": {"this_property": ["r²SCAN single point, 2 runs (5 atoms): 7 s (75 k-points) and 8 s (240 k-points) on 4 vCPUs (AMD EPYC).", "r²SCAN single point with band energies, 2 runs (5 atoms, 75 k-points): 7 s (bands at 9 k-points) and 11 s (bands at 38 k-points) on 4 vCPUs (AMD EPYC).", "r²SCAN+SOC single point with band energies, 3 runs (5 atoms, 75 k-points): from 6 s (bands at 31 k-points) to 13 s (bands at 62 k-points) on 16 vCPUs, summing to 30 s.", "r²SCAN+SOC single point with band energies (5 atoms, 75 k-points, bands at 177 k-points): 3.4 min on 4 vCPUs (Intel Xeon).", "BoltzTraP2, band interpolation and Boltzmann transport, 3 runs (5 atoms, 7 bands): from 19 s to 24 s (both of those: 252 irreducible k-points) on 4 vCPUs (AMD EPYC), summing to 63 s.", "BoltzTraP2, band interpolation and search for valleys (5 atoms, 7 bands, 81 irreducible k-points): 2 s on 4 vCPUs (AMD EPYC).", "Together these used 28 vCPU-minutes."]}}